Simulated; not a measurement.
{"material": "amorphous SiO₂/largely crystalline HfO₂ with an oxide layer of 75% Sc and 25% Ga", "family": "dipole layers between amorphous silica and largely crystalline hafnia", "design": {"dopant": "Ga", "codopant": "Sc", "share": 75}, "added_cations_1e14_per_cm2": {"Ga": 1.81, "Sc": 5.44}, "method": "Learned potentials made this structure. NEP89 quenched the two films, and PET-MAD relaxed them, and then, with every mass set to 25 u, melted the middle of the stack at 5000 K, held it at 3200 K for 4.5 ps, cooled it to 1400 K in 9 ps and then to 100 K, and relaxed it. r²SCAN at 500 eV (PAW, Γ point, dipole correction) then relaxed it for up to 12 steps, towards 0.12 eV/Å. Atoms tagged 0 stayed where the potentials put them, and those tagged 2 moved as one body. The undoped stacks' and crystalline oxides' values were calculated beforehand in the DFT code, with the same PAW files. A threshold shift is the vacuum step of a blank, which is the same stack with a layer of HfO₂, less this stack's.", "check_against_measurements": "This method missed its check: for six elements, differences between mean shifts were 0.32 V off, where 0.25 was allowed and predicting no change gives 0.44. That supports a large change's direction, and not its size. The other quantities are unchecked. No measured shift was compared for Ga. Measured with Sc alone, in other stacks: −0.05 V for a whole film of its oxide, with fixed charge taken out (Adachi et al., ECS Transactions 11(4), 157, 2007).", "limits": "There is no silicon channel, gate metal or fixed charge, and the layer was put at the interface by hand. The potentials have no explicit long-range electrostatics. PET-MAD's energies favour large dipoles more than r²SCAN's do, so it probably exaggerates differences between layers. The slab's free faces can set its gap. The melt's height is fixed by an assumed volume for each oxide, which the added thickness mostly repeats.", "note": "This is one small glass. Its step scatters from glass to glass by 0.6 to 1.2 V, depending on the layer, so only the mean of many is a prediction. A state's shares are as the DFT code divides it among the atoms, and another division would give other shares.", "zero_of_the_shifts": "The blank only adds HfO₂ to HfO₂, which should shift nothing, yet its vacuum step lies 0.26 ± 0.05 V from that of the stack with no layer, for an unknown cause. So the zero of these shifts is unsure by about that much, and those from the blank were mostly more negative than the measured ones. This layer's mean shift is negative from the blank and positive from the stack with no layer, so the calculation doesn't show which way it moves a threshold.", "threshold_shift_of_all_cells_V": {"mean": -0.206, "standard_error": 0.065, "cells": 125, "mean_from_the_stack_with_no_layer": 0.062}, "r2SCAN": {"vacuum_step_hafnia_less_silica_eV": 0.031, "slab_gap_eV": 4.2, "highest_filled_state_shares": {"O": 0.95, "Si": 0.0, "Hf": 0.02, "Ga": 0.01, "Sc": 0.01}, "lowest_empty_state_shares": {"O": 0.68, "Si": 0.26, "Hf": 0.01, "Ga": 0.01, "Sc": 0.04}, "threshold_shift_V": -1.369, "largest_force_left_eV_per_angstrom": 0.096, "dopants": {"Ga": {"effective_coordination_number": 4.68, "oxygen_bond_angstrom": 1.935, "share_of_its_oxygens_on_Si": 0.25, "share_of_its_oxygens_on_Hf": 0.5}, "Sc": {"effective_coordination_number": 4.94, "oxygen_bond_angstrom": 2.087, "share_of_its_oxygens_on_Si": 0.42, "share_of_its_oxygens_on_Hf": 0.54}}, "Si_O_Si_bridges": 42, "oxygens_on_one_Si": 11, "O_O_bonds": 0}, "structure_from_the_learned_potentials": {"cell_angstrom": [10.5, 10.5, 29.0], "elements": "O Si O O O O Si O O O Si O O O Si O O Si O Si O Si O O O Si O Si Si O Si Si O O O O Si O O O O O Si O O O O O Si Si Si Si O O O O O O O O Si O O Si Si Si O O Si O Si O Hf O O O Hf Hf Hf O O O Hf Hf O O O Hf Hf O O Hf O O O O Hf O O Hf Hf Hf O O O O O O Hf O Hf O O O O O Hf O Hf Hf O Hf O Hf O O O O O O Hf O Hf O O O O O Hf Hf O O O O Ga Ga Sc Sc Sc O O O O O O O O O O O Sc Sc Sc O", "tags": "10101111011001011011101010001011110111000010000100101010010000010110110022222221112212211212111112211222112221112121212121212121221122121211121111111111111111111111", "positions_angstrom": [[3.748, 0.46, 14.13], [9.276, 6.598, 9.039], [1.459, 10.259, 10.778], [2.996, 5.014, 5.322], [7.665, 1.715, 11.609], [7.88, 8.051, 12.126], [8.499, 4.722, 14.244], [0.982, 7.819, 14.67], [1.563, 6.036, 7.053], [8.827, 6.194, 10.523], [0.178, 0.655, 11.406], [9.256, 2.443, 7.607], [2.486, 1.594, 9.047], [5.922, 9.551, 13.184], [8.118, 1.306, 7.496], [0.013, 0.731, 12.973], [4.134, 5.373, 12.348], [5.619, 5.34, 8.593], [3.825, 0.841, 11.406], [2.902, 0.223, 10.255], [2.481, 5.609, 15.518], [3.418, 9.474, 7.576], [3.284, 2.88, 12.969], [8.483, 7.932, 8.521], [5.354, 7.68, 11.386], [4.455, 5.193, 6.025], [5.246, 6.572, 5.663], [1.819, 4.564, 6.39], [6.455, 8.829, 11.878], [4.248, 5.209, 7.683], [4.14, 1.495, 12.939], [1.608, 2.916, 9.951], [9.154, 5.858, 13.15], [1.594, 4.892, 12.793], [0.328, 7.123, 8.986], [6.795, 5.698, 12.195], [10.065, 7.998, 15.54], [2.722, 3.853, 10.6], [0.644, 3.569, 8.894], [4.739, 2.2, 7.739], [10.146, 8.079, 6.612], [4.772, 8.794, 7.001], [8.207, 6.483, 11.99], [6.522, 4.073, 8.074], [7.016, 1.912, 6.462], [3.622, 9.763, 9.179], [6.17, 6.789, 8.121], [6.792, 9.895, 10.678], [5.922, 2.996, 6.983], [5.887, 7.631, 6.748], [7.782, 0.656, 10.403], [8.675, 8.676, 7.095], [0.723, 2.162, 11.011], [8.685, 10.321, 7.144], [9.391, 0.263, 10.454], [0.257, 4.085, 6.287], [2.465, 3.141, 6.911], [7.478, 5.491, 15.197], [2.119, 8.528, 7.429], [7.323, 1.287, 8.91], [10.026, 3.853, 7.74], [3.101, 0.407, 6.843], [5.366, 3.873, 5.723], [5.357, 6.059, 11.558], [0.922, 7.451, 7.492], [7.273, 2.0, 13.173], [5.659, 1.956, 13.136], [9.201, 5.213, 8.14], [2.928, 4.283, 12.212], [5.313, 5.302, 10.13], [3.167, 1.871, 7.591], [7.318, 8.254, 6.258], [9.551, 2.371, 22.148], [8.196, 9.375, 23.609], [2.946, 5.871, 23.618], [8.196, 5.87, 23.61], [9.564, 5.87, 22.141], [6.895, 4.118, 23.247], [9.564, 9.372, 22.14], [9.279, 5.849, 19.967], [9.405, 0.503, 18.25], [6.788, 9.413, 19.253], [1.649, 7.621, 23.248], [6.901, 7.622, 23.24], [4.024, 5.901, 20.039], [8.138, 0.635, 21.658], [5.746, 2.373, 23.676], [10.48, 2.354, 18.139], [7.925, 7.649, 19.555], [2.888, 4.113, 21.667], [9.341, 4.138, 18.068], [1.642, 0.623, 23.255], [9.685, 1.848, 16.281], [4.062, 9.192, 19.95], [9.399, 7.66, 18.234], [4.128, 2.248, 16.496], [5.243, 9.231, 17.893], [0.494, 2.371, 23.678], [5.417, 4.119, 21.863], [5.352, 2.416, 18.194], [2.58, 4.083, 19.547], [4.312, 5.871, 22.146], [0.168, 4.119, 21.865], [5.756, 5.876, 23.668], [6.305, 9.578, 16.148], [6.48, 4.178, 18.025], [2.9, 7.623, 21.664], [5.416, 0.625, 21.864], [4.3, 2.372, 22.155], [1.497, 2.332, 19.661], [2.768, 0.619, 19.525], [6.604, 7.304, 17.703], [5.757, 9.37, 23.67], [9.963, 4.124, 14.707], [5.427, 7.623, 21.852], [1.333, 4.01, 17.725], [6.895, 0.624, 23.247], [3.929, 4.322, 17.993], [4.311, 9.373, 22.148], [0.113, 9.349, 18.361], [2.938, 2.374, 23.636], [2.688, 7.639, 19.525], [8.139, 4.112, 21.659], [7.918, 4.106, 19.552], [0.505, 5.875, 23.672], [1.482, 7.728, 17.788], [2.945, 9.374, 23.62], [4.028, 2.472, 19.921], [0.168, 0.626, 21.865], [2.887, 0.635, 21.669], [5.359, 5.818, 18.483], [1.624, 0.64, 17.748], [1.643, 4.118, 23.254], [8.188, 2.373, 23.627], [1.496, 5.851, 19.594], [0.178, 7.622, 21.855], [6.759, 5.917, 19.902], [8.151, 7.623, 21.654], [7.865, 0.706, 19.539], [10.487, 5.867, 18.165], [9.281, 2.395, 19.932], [0.504, 9.368, 23.671], [4.775, 7.633, 15.091], [6.988, 1.233, 17.634], [2.871, 0.861, 16.109], [4.928, 9.509, 14.751], [6.858, 7.34, 15.607], [0.8, 5.746, 14.375], [8.226, 0.383, 16.189], [6.725, 2.382, 19.867], [10.164, 9.426, 16.341], [8.556, 8.136, 14.97], [10.18, 6.439, 16.18], [4.054, 7.462, 17.903], [3.545, 9.614, 16.263], [9.245, 9.338, 20.07], [4.446, 0.526, 18.357], [1.554, 9.414, 19.79], [7.955, 1.103, 14.331], [1.748, 2.203, 15.38], [10.439, 2.105, 14.519], [2.762, 3.782, 16.278], [2.856, 7.586, 16.001], [7.806, 3.503, 13.442]]}, "structure_after_r2SCAN": {"cell_angstrom": [10.5, 10.5, 29.0], "elements": "O Si O O O O Si O O O Si O O O Si O O Si O Si O Si O O O Si O Si Si O Si Si O O O O Si O O O O O Si O O O O O Si Si Si Si O O O O O O O O Si O O Si Si Si O O Si O Si O Hf O O O Hf Hf Hf O O O Hf Hf O O O Hf Hf O O Hf O O O O Hf O O Hf Hf Hf O O O O O O Hf O Hf O O O O O Hf O Hf Hf O Hf O Hf O O O O O O Hf O Hf O O O O O Hf Hf O O O O Ga Ga Sc Sc Sc O O O O O O O O O O O Sc Sc Sc O", "tags": "10101111011001011011101010001011110111000010000100101010010000010110110022222221112212211212111112211222112221112121212121212121221122121211121111111111111111111111", "positions_angstrom": [[3.602, 0.392, 13.996], [9.276, 6.598, 9.039], [1.409, 10.178, 10.665], [2.996, 5.014, 5.322], [7.59, 1.667, 11.533], [7.778, 8.038, 12.006], [8.368, 4.649, 14.174], [0.767, 7.721, 14.443], [1.563, 6.036, 7.053], [8.776, 6.166, 10.496], [0.122, 0.546, 11.309], [9.256, 2.443, 7.607], [2.486, 1.594, 9.047], [5.784, 9.517, 13.06], [8.118, 1.306, 7.496], [-0.078, 0.574, 12.86], [4.011, 5.392, 12.293], [5.619, 5.34, 8.593], [3.727, 0.883, 11.357], [2.85, 0.211, 10.22], [2.284, 5.489, 15.309], [3.418, 9.474, 7.576], [3.211, 2.904, 12.979], [8.483, 7.932, 8.521], [5.249, 7.659, 11.271], [4.455, 5.193, 6.025], [5.246, 6.572, 5.663], [1.819, 4.564, 6.39], [6.348, 8.803, 11.77], [4.248, 5.209, 7.683], [4.029, 1.493, 12.896], [1.581, 2.876, 9.947], [9.033, 5.806, 13.091], [1.433, 4.828, 12.578], [0.328, 7.123, 8.986], [6.684, 5.712, 12.172], [9.848, 7.889, 15.307], [2.729, 3.779, 10.561], [0.644, 3.569, 8.894], [4.739, 2.2, 7.739], [10.146, 8.079, 6.612], [4.772, 8.794, 7.001], [8.105, 6.47, 11.943], [6.522, 4.073, 8.074], [7.016, 1.912, 6.462], [3.622, 9.763, 9.179], [6.17, 6.789, 8.121], [6.703, 9.859, 10.57], [5.922, 2.996, 6.983], [5.887, 7.631, 6.748], [7.732, 0.595, 10.358], [8.675, 8.676, 7.095], [0.671, 2.068, 10.946], [8.685, 10.321, 7.144], [9.331, 0.182, 10.359], [0.257, 4.085, 6.287], [2.465, 3.141, 6.911], [7.311, 5.383, 15.105], [2.119, 8.528, 7.429], [7.323, 1.287, 8.91], [10.026, 3.853, 7.74], [3.101, 0.407, 6.843], [5.366, 3.873, 5.723], [5.251, 6.053, 11.52], [0.922, 7.451, 7.492], [7.161, 1.951, 13.078], [5.554, 1.927, 13.067], [9.201, 5.213, 8.14], [2.84, 4.266, 12.157], [5.266, 5.262, 10.112], [3.167, 1.871, 7.591], [7.318, 8.254, 6.258], [9.284, 2.204, 21.905], [7.93, 9.208, 23.365], [2.679, 5.704, 23.375], [7.929, 5.704, 23.367], [9.297, 5.703, 21.898], [6.628, 3.951, 23.004], [9.297, 9.205, 21.896], [9.023, 5.693, 19.716], [9.166, 0.338, 18.03], [6.55, 9.262, 19.046], [1.382, 7.454, 23.005], [6.634, 7.454, 22.996], [3.765, 5.729, 19.794], [7.871, 0.468, 21.415], [5.48, 2.206, 23.433], [10.244, 2.21, 17.938], [7.682, 7.482, 19.319], [2.621, 3.946, 21.424], [9.1, 3.984, 17.835], [1.375, 0.456, 23.012], [9.471, 1.719, 16.103], [3.828, 9.008, 19.688], [9.155, 7.496, 17.991], [3.889, 2.088, 16.287], [4.997, 9.074, 17.725], [0.227, 2.204, 23.434], [5.15, 3.952, 21.62], [5.117, 2.266, 17.969], [2.339, 3.933, 19.308], [4.045, 5.704, 21.902], [-0.099, 3.952, 21.622], [5.489, 5.709, 23.425], [6.111, 9.437, 15.974], [6.241, 4.022, 17.797], [2.634, 7.456, 21.421], [5.149, 0.458, 21.62], [4.033, 2.206, 21.912], [1.252, 2.176, 19.445], [2.524, 0.474, 19.292], [6.358, 7.165, 17.508], [5.49, 9.203, 23.426], [9.834, 4.026, 14.584], [5.16, 7.456, 21.608], [1.096, 3.851, 17.494], [6.628, 0.457, 23.004], [3.688, 4.174, 17.747], [4.044, 9.206, 21.904], [-0.129, 9.181, 18.153], [2.671, 2.207, 23.393], [2.436, 7.473, 19.288], [7.872, 3.945, 21.416], [7.666, 3.948, 19.315], [0.238, 5.708, 23.429], [1.253, 7.597, 17.546], [2.678, 9.207, 23.376], [3.774, 2.328, 19.674], [-0.099, 0.458, 21.621], [2.62, 0.468, 21.426], [5.118, 5.654, 18.258], [1.402, 0.495, 17.519], [1.376, 3.951, 23.011], [7.921, 2.206, 23.384], [1.239, 5.701, 19.343], [-0.088, 7.455, 21.612], [6.504, 5.749, 19.678], [7.884, 7.456, 21.411], [7.613, 0.555, 19.314], [10.239, 5.701, 17.926], [9.024, 2.237, 19.694], [0.237, 9.202, 23.428], [4.596, 7.515, 14.872], [6.766, 1.092, 17.412], [2.632, 0.713, 15.918], [4.742, 9.401, 14.596], [6.647, 7.248, 15.434], [0.618, 5.663, 14.172], [8.04, 0.226, 16.03], [6.468, 2.222, 19.646], [9.94, 9.3, 16.131], [8.333, 8.034, 14.751], [9.97, 6.332, 15.939], [3.809, 7.291, 17.667], [3.331, 9.469, 16.061], [9.0, 9.163, 19.829], [4.226, 0.376, 18.157], [1.317, 9.26, 19.564], [7.865, 1.014, 14.168], [1.526, 2.051, 15.166], [10.208, 1.982, 14.355], [2.542, 3.638, 16.05], [2.655, 7.449, 15.815], [7.692, 3.454, 13.323]]}, "run_times": ["melt and quench of 2 cells with the learned potential PET-MAD, 64 runs (164 atoms): 4,152 to 5,146 s each on 4 vCPUs (AMD EPYC).", "r²SCAN relaxation, 127 runs (164 atoms): 97 to 1,127 s each on 16 vCPUs (AMD EPYC, Intel Xeon).", "HSE06 single point, 4 runs (164 atoms): 407 to 981 s each on 16 vCPUs (AMD EPYC, Intel Xeon)."]}